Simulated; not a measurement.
{"formula": "Gd2ZrO5", "space_group": "Cmcm", "property": "surface energy and band edges", "of": {"face": "(1 0 0)", "termination": "Gd2ZrO5, with Gd2ZrO5 at 2.07 Å beneath it as cut"}, "method": {"name": "r²SCAN on a slab, with HSE06 for the band edges that are marked so", "program": "dft", "known_error": "Magnets with a gap are untested, and on ten faces of other crystals ionisation energies were on average 0.8 eV too low in r²SCAN and 0.4 eV off in HSE06, and up to 1.7 and 1.1 too low."}, "notes": ["The slab was started in the crystal's magnetic order, and no other was tried at the face.", "The band edges are the crystal's own, and leave out the face's states in the gap.", "The moments are sizes, for each element's outermost atoms, however deep those lie. Each is within a sphere whose radius is about 0.4 of its atom's shortest bond, so a change in that bond at the face changes the value by that alone.", "The cut breaks 6.4 Gd–O (2.24 Å) and 3.2 Zr–O (2.17 Å) bonds per nm², for the two new faces together.", "The slab's atoms weren't shaken in DFT, so any distortion that orders the orbitals at the face may have been missed. In our tests with a U on six faces whose ions have a choice of orbitals, shaking lowered two surface energies, by 12 and 23%.", "The slab is bare and stoichiometric. A learned potential (PET-OMat, with Tb for Gd) chose its cut and starting positions, from which r²SCAN relaxed it, with its middle held. A reconstruction may have been missed.", "The remaining notes are on the crystal's structure and ground state.", "The gap in r²SCAN is typically 20 to 30% too narrow, by our tests.", "r²SCAN can choose the wrong magnetic order, or give one to a crystal that really has none."], "structure": {"cell": {"a": 4.135, "b": 11.406, "c": 10.972}, "sites": [["Gd", "8f", 0, 0.1397, 0.0674], ["Zr", "4c", 0, 0.8252, 0.25], ["O", "4c", 0, 0.2671, 0.25], ["O", "8f", 0, 0.049, 0.6193], ["O", "8f", 0, 0.2884, 0.5883]], "relaxed_in": "r²SCAN", "starting_structure": "a calculated one, made by putting other elements into a structure from the Materials Project or the Crystallography Open Database and relaxing it with the learned potential PET-OMat", "slab": {"atoms": 128, "thickness_A": 16.5, "surface_cell": {"a": 10.97, "b": 11.41, "gamma": 90.0}}}, "values": {"surface_energy_J_per_m2": 0.86, "ionisation_energy_eV": 5.56, "electron_affinity_eV": 1.26, "ionisation_energy_hse06_eV": 6.32, "electron_affinity_hse06_eV": 0.83, "gap_at_face_eV": 3.85, "filled_surface_states_above_valence_top_eV": 0.45, "tensile_surface_stress_averaged_over_directions_N_per_m": 1.2, "outer_atoms_move_out_from_slab_middle_A": {"Gd": 0.01, "Zr": -0.27, "O": {"least": -0.12, "greatest": 0.07}}, "moment_within_spheres_of_topmost_atoms_μB": {"Gd": 6.81}, "their_moment_within_spheres_in_the_crystal_μB": {"Gd": 6.83}}, "ground_state": {"method": "r²SCAN", "program": "dft", "energy_above_hull_meV_per_atom": 54, "magnetic_order": "antiferromagnetic"}, "run_times": {"this_property": ["The learned potential PET-OMat, first guess at the structure, which DFT may not use (16 atoms): 8 s on 4 vCPUs (Intel Xeon).", "The learned potential PET-OMat, screening and relaxations of candidate slabs, 3 runs (at most 96 atoms): from 32 s (1 face) to 3.9 min (15 faces) on 16 vCPUs, summing to 5.7 min.", "r²SCAN relaxation in a fixed cell (48 atoms, 6 k-points, spin-polarised, cell with vacuum, 7 steps): 3.5 min on 4 vCPUs (AMD EPYC 9R45).", "r²SCAN single point, 3 runs (spin-polarised): from 52 s (16 atoms, 48 k-points) to 3.8 min (48 atoms, 8 k-points, cell with vacuum) on 4 vCPUs (Intel Xeon), summing to 5.5 min.", "r²SCAN relaxation in a fixed cell, 5 runs (spin-polarised, cell with vacuum): from 24 s (16 atoms, 16 k-points, 6 steps) to 4.8 min (128 atoms, 4 k-points, 7 steps) on 16 vCPUs (AMD EPYC), summing to 10 min.", "r²SCAN single point, 6 runs (spin-polarised, cell with vacuum): from 27 s (48 atoms, 4 k-points) to 2.1 min (128 atoms, 4 k-points) on 16 vCPUs (AMD EPYC), summing to 7.0 min.", "r²SCAN single point, 3 runs (16 atoms, spin-polarised): from 24 s (9 k-points, cell with vacuum) to 43 s (25 k-points, cell with vacuum) on 4 vCPUs (AMD EPYC), summing to 93 s.", "r²SCAN single point with band energies, 3 runs (spin-polarised, cell with vacuum): from 95 s (32 atoms, 25 k-points, bands at 32 k-points) to 7.3 min (128 atoms, 4 k-points, bands at 12 k-points) on 16 vCPUs (AMD EPYC), summing to 12 min.", "r²SCAN single point with band energies (16 atoms, 24 k-points, bands at 1 k-point, spin-polarised): 20 s on 4 vCPUs (AMD EPYC).", "HSE06 single point with band energies (16 atoms, 24 k-points, bands at 1 k-point, spin-polarised): 47 s on 16 vCPUs (AMD EPYC).", "HSE06 single point, 3 runs (spin-polarised, cell with vacuum): from 46 s (16 atoms, 9 k-points) to 8.4 min (80 atoms, 4 k-points) on 16 vCPUs (AMD EPYC), summing to 11 min.", "Together these used 13 vCPU-hours.", "These runs were for 3 cuts of its faces together."]}}